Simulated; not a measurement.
{"formula": "Rb3CeY2Te6", "space_group": "C2/m", "property": "magnetic ground state among collinear orders", "method": {"name": "r²SCAN+rVV10", "program": "dft", "known_error": "On compounds of Ce, Yb and the actinides in our tests, it told rightly whether a magnet has a net moment or is an antiferromagnet in 29 of 41, and gave moments to 30 of 43 that have no magnetic order. Its competing phases and elements may have used any of our builds. Put on one zero, their energies agreed within 0.13 meV per atom in nine of ten, but about one magnetic run in fifty ended in another state."}, "notes": ["The moments are spins alone, and a site's is that within a sphere whose radius is about 0.4 of its atom's shortest bond.", "The values with spin–orbit coupling rest on a further run, with no atom moved and the spins started along c. All the others leave it out. A small change in Ce's spin doesn't show that the coupling matters little.", "r²SCAN leaves the 4f electron of trivalent Ce at the Fermi level, which can make an insulator a metal. A partly filled 4f shell has several states in r²SCAN, and a calculation can end in one that is up to 0.1 eV per atom above the lowest.", "The moment on Ce is the spin alone, without the orbital moment, which opposes the spin and is usually larger."], "caution": "Some of these results are doubtful; see the notes after them.", "values": {"magnetic_order": "ferromagnetic", "kind_of_order_is_decided_in_this_method": false, "net_moment_μB_per_formula_unit": 1.0, "magnetisation_T": 0.026, "site_moments_μB": {"Ce": 1.04}, "with_spin_orbit": {"sizes_of_spin_moments_μB": {"Ce": 1.03}, "net_spin_moment_μB_per_formula_unit": 0.99}, "without_it_on_the_same_k_points": {"sizes_of_spin_moments_μB": {"Ce": 1.04}, "net_spin_moment_μB_per_formula_unit": 1.0}, "list_of_orders": [{"order": "spins opposed in 2/3 of the Ce–Ce pairs at 7.88 Å and all at 8.83 Å", "energy_meV_per_magnetic_atom": -59}, {"order": "spins opposed in none of the Ce–Ce pairs at 7.88 Å and all at 8.83 Å", "energy_meV_per_magnetic_atom": 0.0}, {"order": "parallel spins", "energy_meV_per_magnetic_atom": 0}, {"order": "spins opposed in 2/3 of the Ce–Ce pairs at 7.88 Å and none at 8.83 Å", "energy_meV_per_magnetic_atom": 0.0}]}, "structure": {"cell": {"a": 7.88, "b": 13.65, "c": 8.83, "beta": 107.32}, "sites": [["Rb", "2a", 0, 0, 0], ["Rb", "4g", 0, 0.3362, 0], ["Ce", "2d", 0, 0.5, 0.5], ["Y", "4h", 0, 0.167, 0.5], ["Te", "4i", 0.2255, 0, 0.7031], ["Te", "8j", 0.2393, 0.329, 0.7044]], "relaxed_in": "r²SCAN+rVV10", "starting_structure": "a calculated one from the Alexandria database"}, "ground_state": {"method": "r²SCAN+rVV10", "program": "dft", "energy_above_hull_meV_per_atom": 2}, "notes_on_the_results": {"notes": ["By their coarse meshes of k-points, the list's energies can be several meV off.", "The magnetic order is undecided, since the lowest states are too close to rank with confidence. One of them has opposed spins and no net moment, and the values are for another.", "This is the lowest state found from seven collinear starts. The list's distances and energies, per Ce, are from rougher runs with fewer k-points, on the structure relaxed from parallel spins. With the full k-points, and relaxed only where that promised a gain, the best other state lies 0.1 meV per Ce higher. The list leaves out further states, from +0.3 up.", "The rougher runs and the final ones disagree by far more than their k-points explain, so they probably reached different fillings of the orbitals. So the differences from parallel spins in the list aren't couplings of the spins, and the order is in doubt.", "Beside the open 4f shell of trivalent Ce, the gap in r²SCAN+rVV10 usually opens at the 4f levels, and one of this size was typically a third of HSE06's in our tests."]}}